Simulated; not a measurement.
{"formula": "Re2P", "space_group": "Pnma", "property": "optical response and colour of a metal", "method": {"name": "r²SCAN", "program": "dft", "known_error": "In our tests on 21 metals, its reflectance near 633 nm missed the measured one by 4 percentage points in the median, but by 19 to 28 in copper, TiN and AuAl₂, and in an earlier test by 38 in VN."}, "notes": ["The spectrum is that of independent particles, without local fields or spin–orbit coupling. The free electrons' damping isn't calculated, but taken as 0.1 eV. The transitions between bands are smeared by 0.1 eV, and their lifetimes, which would smooth peaks and dips, are left out.", "A reflectance is a flat surface's at normal incidence, and the colour is that of its mirror reflection in daylight. They and ε are means over polarisations. The film is free-standing and has that mean ε, and the sunlight is AM1.5G. The sphere is far smaller than the wavelength, and a value for a range is a mean over photon energy.", "The lowest plasmon is taken as the first energy at which ε₁ rises through zero with an ε₂ under 2, or under 5 if that zero is sharp."], "values": {"unscreened_plasma_energy_of_free_electrons_eV": 4.37, "least_unscreened_plasma_energy_over_polarisations_eV": 3.82, "polarisation_of_plasmon_and_onset": "along c", "lowest_plasmon_eV": null, "interband_onset_eV": null, "reflectance_percent": {"450 nm": 50, "550 nm": 53, "633 nm": 52, "650 nm": 52}, "permittivity_at_633_nm": {"ε1": 19, "ε2": 25}, "interband_ε2": {"0.5 eV": 26, "0.75 eV": 17, "1 eV": 12, "1.25 eV": 14, "1.5 eV": 19, "2 eV": 25, "3 eV": 23, "5 eV": 18}, "colour_CIELAB": {"L*": 78, "a*": 0, "b*": 2, "C*": 2}, "sunlight_absorbed_by_an_opaque_piece_percent": 48, "daylight_through_a_10_nm_film_percent": 16, "width_of_hyperbolic_range_eV": 0.0, "absorption_of_a_small_sphere_in_water_um2_per_um3": {"400 to 700 nm": 7.1, "700 to 1350 nm": 3.7}, "mean_interband_ε2_from_800_to_2500_nm": 16}, "structure": {"cell": {"a": 5.528, "b": 2.946, "c": 10.054}, "sites": [["Re", "4c", 0.1465, 0.25, 0.2131], ["Re", "4c", 0.1749, 0.25, 0.9354], ["P", "4c", 0.0987, 0.25, 0.602]], "relaxed_in": "r²SCAN", "starting_structure": "a measured one from the Crystallography Open Database"}, "ground_state": {"method": "r²SCAN", "program": "dft", "energy_above_hull_meV_per_atom": 0, "magnetic_order": "none"}, "notes_on_the_results": {"notes": ["The free electrons' plasma energy is 4.37 eV (3.8 along a, 4.5 along b and 4.7 along c). The plasmon is given for light polarised along c, where the crystal conducts best. That polarisation's ε₁ first rises through zero at 1.11 eV, but with an ε₂ of 13 that is too damped to count as a plasmon. That polarisation has no plasmon up to 24 eV.", "Up to 8 eV, the mean ε₂ of the transitions between bands has a local peak of 26 at 2.2 eV. For light polarised along c, the ε₂ of the transitions between bands is already over 1 at 0.3 eV, the lowest energy that is looked at, so no onset is given.", "At 633 nm, depending on the polarisation, it reflects 56% along a, 51% along b and 51% along c, a contrast of 5 points.", "Between 0.5 and 5 eV, a small sphere of it in water absorbs with its most prominent peak at 0.92 eV, where its cross-section for each volume is 4.9 μm² per μm³ and ε is 0.80 + 11i for the polarisation that absorbs most. By 5 eV that cross-section has risen further, to 29. The sphere's plasmon needs ε₁ near −3.5 and a small ε₂.", "From 0.68 eV to 1.10 eV, ε₁ is negative for one polarisation and positive for another, and that is the widest of several such stretches. But to count as hyperbolic it has to be larger in size than ε₂ in both, and no such range is 0.05 eV wide. Within that stretch it comes nearest at 0.86 eV, where ε is 12 + 18i along a, −3.3 + 13i along b and −14 + 21i along c."]}, "run_times": {"this_property": ["r²SCAN single point with independent-particle optics (12 atoms, 360 k-points, 92 empty bands): 40 min on 4 vCPUs (AMD EPYC)."]}}